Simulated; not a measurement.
{"formula": "Ra2ScIrO6", "space_group": "Fm-3m", "property": "plasma frequency and Fermi velocity", "method": {"name": "r²SCAN", "program": "The DFT code and BoltzTraP2 26.3.1", "known_error": "In our tests on 28 metals, its plasma frequencies missed the measured ones by 13% in the median and were mostly too high, most of all in the magnets Fe and FeSn, at 1.7 and 2.6 times the measured."}, "notes": ["BoltzTraP2 interpolated the bands from 328 irreducible k-points. The sums over the Fermi surface are at 300 K, without spin–orbit coupling. The plasma frequency is Drude's, unscreened. All electrons are taken to have one mean free path λ, which isn't calculated. Correlations that make electrons heavier are left out.", "These are the figures of the magnetic order that is given, and can change much with that order.", "The remaining notes are on the crystal's structure and ground state.", "Nearly all the compounds of Ra from which the hull is built are copies of like elements' compounds, so a missing competing phase is likelier than usual.", "Without a U, r²SCAN can turn an insulating oxide or halide with moments into a metal.", "The magnetic orders were compared without spin–orbit coupling, which is strong on Ir, and can change which is lowest.", "r²SCAN can give a metal moments that are too large, or that the real one lacks, and can choose the wrong order."], "caution": "The crystal's structure or ground state is in some doubt; see the notes after the results.", "values": {"plasma_frequency_eV": 1.67, "rms_fermi_velocity_1e5_m_per_s": 2.21, "resistivity_times_mean_free_path_1e-16_ohm_m2": 43.3, "spin_polarisation_of_current_percent": -100}, "structure": {"cell": {"a": 8.246}, "sites": [["Ra", "8c", 0.25, 0.25, 0.25], ["Sc", "4a", 0, 0, 0], ["Ir", "4b", 0.5, 0.5, 0.5], ["O", "24e", 0.2584, 0, 0]], "relaxed_in": "r²SCAN", "starting_structure": "a guess, made by putting other elements into another crystal's structure, with its cell estimated from like compounds, by learned potentials and a fit to DFT's volumes"}, "ground_state": {"method": "r²SCAN", "program": "dft", "energy_above_hull_meV_per_atom": 0, "magnetic_order": "ferromagnetic"}, "notes_on_the_results": {"notes": ["The mean plasma frequency is 0.00 eV for the majority spin and 1.67 eV for the minority spin, which add in squares. In these sums the two spins have 0.00 and 0.31 states per eV and atom. With one relaxation time, the current's spin polarisation is 100%, in favour of the minority spin.", "The remaining notes are on the crystal's structure and ground state.", "The Ir ions lie on a symmetry axis and, by a rough count from the net moment, may have their d level partly filled. Uniform strains that split it led to no clearly lower state, but no run started from a Jahn–Teller distortion that alternates from ion to ion. So r²SCAN could have missed a gap that needs such a distortion, or an order of the orbitals or charges.", "By the formula's charges, its Ir has four 5d electrons, and in an octahedron spin–orbit coupling usually leaves such an ion with no moment (J = 0). So the real crystal may well have no moments on Ir, and no order of them. In our tests K₂OsBr₆ and Ba₂YIrO₆ kept their moments even with the coupling, though both are really non-magnetic (Warzanowski et al., doi:10.1103/PhysRevB.108.125120, 2023; and Hammerath et al., arXiv:1707.06027, 2017)."]}, "run_times": {"this_property": ["r²SCAN single point with band energies, 7 runs (10 atoms, 1,024 k-points, spin-polarised): from 12 s (bands at 29 k-points) to 38 s (bands at 320 k-points) on 16 vCPUs (Intel Xeon), summing to 2.9 min.", "BoltzTraP2, band interpolation and Boltzmann transport, 4 runs (10 atoms, 5 bands): from 4 s (56 irreducible k-points) to 6 s (328 irreducible k-points) on 4 vCPUs (Intel Xeon), summing to 21 s.", "Together these used 47 vCPU-minutes."]}}